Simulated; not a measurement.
{"formula": "Y3TaPd12", "space_group": "P4/mmm", "property": "optical response and colour of a metal", "method": {"name": "r²SCAN", "program": "dft", "known_error": "In our tests on 21 metals, its reflectance near 633 nm missed the measured one by 4 percentage points in the median, but by 19 to 28 in copper, TiN and AuAl₂, and in an earlier test by 38 in VN."}, "notes": ["The spectrum is that of independent particles, without local fields or spin–orbit coupling. The free electrons' damping isn't calculated, but taken as 0.1 eV. The transitions between bands are smeared by 0.1 eV, and their lifetimes, which would smooth peaks and dips, are left out.", "A reflectance is a flat surface's at normal incidence, and the colour is that of its mirror reflection in daylight. They and ε are means over polarisations. The film is free-standing and has that mean ε, and the sunlight is AM1.5G. The sphere is far smaller than the wavelength, and a value for a range is a mean over photon energy.", "The lowest plasmon is taken as the first energy at which ε₁ rises through zero with an ε₂ under 2, or under 5 if that zero is sharp. The strongest peak of energy loss can lie far higher. Over 8 eV ε₁ often grazes zero, so the plasmon can be many eV wide, and another zero could have counted. Its energy hasn't been tested against measurement."], "structure": {"cell": {"a": 4.046, "c": 16.252}, "sites": [["Y", "1a", 0, 0, 0], ["Y", "2g", 0, 0, 0.2514], ["Ta", "1b", 0, 0, 0.5], ["Pd", "1c", 0.5, 0.5, 0], ["Pd", "1d", 0.5, 0.5, 0.5], ["Pd", "2h", 0.5, 0.5, 0.258], ["Pd", "4i", 0, 0.5, 0.1281], ["Pd", "4i", 0, 0.5, 0.3867]], "relaxed_in": "r²SCAN", "starting_structure": "a calculated one from the Alexandria database"}, "values": {"unscreened_plasma_energy_of_free_electrons_eV": 3.43, "polarisation_of_plasmon_and_onset": "none, as they are those of the mean ε", "lowest_plasmon_eV": 9.55, "interband_onset_eV": null, "reflectance_percent": {"450 nm": 55, "550 nm": 54, "633 nm": 56, "650 nm": 56}, "permittivity_at_633_nm": {"ε1": 13, "ε2": 31}, "interband_ε2": {"0.5 eV": 17, "0.75 eV": 9.8, "1 eV": 11, "1.25 eV": 12, "1.5 eV": 17, "2 eV": 31, "3 eV": 25, "5 eV": 9.3}, "colour_CIELAB": {"L*": 79, "a*": 2, "b*": 0, "C*": 2}, "sunlight_absorbed_by_an_opaque_piece_percent": 48, "daylight_through_a_10_nm_film_percent": 16, "width_of_hyperbolic_range_eV": 0.0, "absorption_of_a_small_sphere_in_water_um2_per_um3": {"400 to 700 nm": 8.8, "700 to 1350 nm": 2.6}, "mean_interband_ε2_from_800_to_2500_nm": 13}, "ground_state": {"method": "r²SCAN", "program": "dft", "energy_above_hull_meV_per_atom": 0, "magnetic_order": "none"}, "notes_on_the_results": {"notes": ["The mean ε₁ first rises through zero at 0.71 eV, but with an ε₂ of 14 that is too damped to count as a plasmon. The lowest zero that is sharp, or has little loss, is the plasmon at 9.55 eV.", "Up to 8 eV, the mean ε₂ of the transitions between bands has a local peak of 31 at 1.9 eV. It is already over 1 at 0.3 eV, the lowest energy that is looked at, so no onset is given. A clear window, in which it stays under 1 just above the plasmon, is looked for only where the plasmon lies under 5 eV.", "At 633 nm, depending on the polarisation, it reflects 58% across c and 53% along c, a contrast of 5 points.", "Between 0.5 and 5 eV, a small sphere of it in water absorbs with its most prominent peak at 0.71 eV, where its cross-section for each volume is 5.6 μm² per μm³ and ε is −1.1 + 8.6i for the polarisation that absorbs most. By 5 eV that cross-section has risen further, to 58. The sphere's plasmon needs ε₁ near −3.5 and a small ε₂.", "From 2.90 eV to 3.04 eV, ε₁ is negative for one polarisation and positive for another. But to count as hyperbolic it has to be larger in size than ε₂ in both, and no such range is 0.05 eV wide. Within that stretch it comes nearest at 3.01 eV, where ε is −1.3 + 23i across c and 2.0 + 28i along c."]}, "run_times": {"this_property": ["r²SCAN single point with independent-particle optics (16 atoms, 256 k-points, 128-point k-mesh for the optics, 292 bands, k·p interpolation between the k-points): 4.2 min on 4 vCPUs (AMD EPYC)."]}}